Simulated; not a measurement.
{"formula": "Ta3Sb", "space_group": "Pm-3n", "property": "orbital make-up of the electronic states", "method": {"name": "r²SCAN, with Löwdin's projections of the states", "program": "our DFT code", "known_error": "In our tests on 61 crystals, our DFT code and VASP agreed within 0.05 eV on a centre and 1 point on a share nine times in ten, but another choice of orbitals often changes a share by 10 to 60% of itself, and typically moves a centre by 0.1 eV, or by 0.3 for an early metal's d and 0.7 for a metal's p."}, "notes": ["Our DFT code projects the states on free atoms' orbitals, made orthogonal by Löwdin's method, and our own script averages over energy, so counts and shares are approximate.", "A shell's centre is the mean energy of the middle 80% of its filled states, over all its element's atoms, and its marks are the means around their 10% and 90% points. Its count includes its share of the bonds, so a formally empty shell has one too.", "Energies are from the Fermi level, and states are counted down to −17 eV. A shell may have gaps between its marks, so its centre is a mean and needn't be a level. Weight in a distant band can pull a mark far out, and the centre too.", "Densities of states are of both spins, and are converged to about 5%, except beside narrow peaks and in dips. Those at the Fermi level are averaged over about 0.1 eV, so beside a steep edge they take in its tail.", "The rest of the states lies in shells that aren't named, such as most elements' outer s, or in no orbital, as between the atoms. Most metals' empty p shells aren't projected on, so their neighbours' counts and shares take in part of that weight.", "These states are calculated without spin–orbit coupling, which would split Sb 5p and Ta 5d."], "values": {"filled_shells": {"Ta 5d": {"electrons_per_atom": 4.2, "centre_eV": -2.15, "lower_mark_eV": -5.3, "upper_mark_eV": -0.5}, "Sb 5s": {"electrons_per_atom": 1.4, "centre_eV": -11.12, "lower_mark_eV": -11.7, "upper_mark_eV": -7.9}, "Sb 5p": {"electrons_per_atom": 3.4, "centre_eV": -4.74, "lower_mark_eV": -6.6, "upper_mark_eV": -1.9}}, "states_at_the_fermi_level_per_eV_per_atom": 0.3, "mean_states_per_eV_per_atom_in_ranges_from_the_fermi_level": {"−1.5 to 0 eV": 0.93, "−0.3 to 0 eV": 0.56, "0 to 0.3 eV": 0.21, "0 to 1.5 eV": 0.4}, "shares_at_the_fermi_level_percent": {"Ta 5d": 92, "Sb 5p": 2, "the rest": 6}, "states_at_the_fermi_level_per_eV_per_atom_of_its_element": {"Ta 5d": 0.37, "Sb 5s": 0.003, "Sb 5p": 0.019}}, "structure": {"cell": {"a": 5.27}, "sites": [["Ta", "6c", 0.25, 0, 0.5], ["Sb", "2a", 0, 0, 0]], "relaxed_in": "r²SCAN", "starting_structure": "a measured one from the Crystallography Open Database"}, "ground_state": {"method": "r²SCAN", "program": "our DFT code", "energy_above_hull_meV_per_atom": 0, "magnetic_order": "none"}, "notes_on_the_results": {"notes": ["Within 1.5 eV of the Fermi level the density of states, per eV and atom and averaged over about 0.1 eV, is highest (1.16) at −0.70 eV. It stays above half of that from −2.98 to −0.18 eV. Within 1.5 eV of the Fermi level it is lowest (0.20) at +0.15 eV."]}, "run_times": {"this_property": ["Our DFT code, r²SCAN single point with density of states (8 atoms, 7×7×7 k-mesh, 13×13×13 k-mesh for the density of states): 10 s on 4 vCPUs (AMD EPYC)."]}}